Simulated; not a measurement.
{"formula": "NaBa2NpO6", "space_group": "Fm-3m", "property": "spin–orbit splittings at the band edges", "method": {"name": "r²SCAN with spin–orbit coupling", "program": "dft", "known_error": "In our tests on 11 semiconductors with no atom heavier than tellurium, r²SCAN's split-off energies were typically 5% under the measured ones (in Carrier and Wei, arXiv:cond-mat/0403409), while its gaps are usually too narrow, and its spin splittings have had only one test against measurement (Sakano et al., arXiv:1205.3005)."}, "notes": ["The bands, and so the gap, were made self-consistent with spin–orbit coupling, with no atom moved.", "The crystal has an inversion, which with time reversal keeps every level twofold, so no band's spins are split.", "The remaining notes are on the crystal's structure and ground state.", "Where empty 5f levels set the gap, that in r²SCAN can be far narrower than a hybrid functional's, and we haven't tested it against measurement.", "With spin–orbit coupling a gap in r²SCAN is usually too narrow, so it needn't be nearer the real one than the gap without."], "values": {"r²SCAN_gap_without_the_coupling_eV": 1.35, "r²SCAN_gap_with_the_coupling_eV": 1.0, "valence_top_at": "L", "conduction_bottom_at": "X", "valence_spin_splitting_meV": 0, "valence_spin_splitting_coefficient_α_eV_Å": 0, "conduction_spin_splitting_meV": 0, "conduction_spin_splitting_coefficient_α_eV_Å": 0}, "structure": {"cell": {"a": 8.555}, "sites": [["Na", "4a", 0, 0, 0], ["Ba", "8c", 0.25, 0.25, 0.25], ["Np", "4b", 0.5, 0.5, 0.5], ["O", "24e", 0.2657, 0, 0]], "relaxed_in": "r²SCAN", "starting_structure": "a guess, made by putting other elements into another crystal's structure, and relaxing or resizing it with learned potentials"}, "ground_state": {"method": "r²SCAN", "program": "dft", "energy_above_hull_meV_per_atom": 0, "magnetic_order": "none"}, "notes_on_the_results": {"notes": ["Without the coupling, neither edge is a threefold level that lies clear of the other bands, so no split-off energy is given."]}, "run_times": {"this_property": ["r²SCAN+SOC single point with band energies (10 atoms, 4×4×4 k-mesh, with a search for the band edges over many further k-points): 33 s on 16 vCPUs (Intel Xeon)."]}}